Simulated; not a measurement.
{"formula": "Ba3Co4Si16", "space_group": "I4/mmm", "property": "relaxed structure and formation energy", "method": {"name": "r²SCAN", "program": "dft", "known_error": "On alloys and other crystals with few anions or none in our tests, it missed measured formation enthalpies by 0.05 eV per atom and volumes by 1.5% on average. Its competing phases and elements may have used any of our builds. Put on one zero, their energies agreed within 0.13 meV per atom in nine of ten, but about one magnetic run in fifty ended in another state."}, "notes": ["A learned potential took the relaxation's first steps, and DFT finished it. No distortion of lower symmetry was looked for, except any that an order of spins or orbitals brings, so the crystal may be unstable against one.", "The hull is built from a list of measured and predicted phases of these elements, in the same method. Most of those were relaxed by a learned potential and then loosely by DFT, which in a few left the potential's cell as it was.", "In our tests the cohesive energies of 22 transition metals missed by 0.4 eV per atom on average, and a compound carries its elements' errors in proportion.", "The states at the Fermi level are averaged over about 0.1 eV.", "A label such as Ba1 counts that element's sites, in the structure's order.", "The formation energy is relative to bcc Ba, ferromagnetic fcc Co (lower in r²SCAN than its usual form) and diamond Si.", "Our list of phases has no other structure of this formula, so none was compared.", "r²SCAN puts the magnetic metals Cr, Fe and Co too low in energy beside many of their compounds, so one that has been made can seem unstable, most of all where that element is among its competing phases. In our tests, the formation energies of CoSb, Co₂P, Zr₂Co, HfCo₂, FeGe, FeSi and Cr₃Si lay about 0.1 to 0.2 eV per atom above measured ones, but those of Pt's alloys with Cr or Fe (CrPt₃, FePt, FePt₃ and Fe₃Pt) lay about as far below."], "values": {"formation_energy_eV_per_atom": -0.173, "energy_above_hull_meV_per_atom": 215, "cohesive_energy_eV_per_atom": 4.51, "band_gap_eV": 0.0, "states_at_fermi_level_per_eV_per_atom": 0.57, "unenhanced_sommerfeld_coefficient_mJ_per_K2_per_mol_of_atoms": 1.35, "density_g_per_cm3": 4.61, "volume_Å3_per_atom": 17.2, "magnetic_order": "none", "dimensions_of_bonding": 3, "is_polar": false, "nearest_neighbours_Å": {"Co–Si": 2.29, "Si–Si": 2.44, "Ba–Si": 3.26}, "neighbours": {"Ba1": "16 Si (8 at 3.31 and 8 at 3.41 Å) and 8 Co at 3.58 Å", "Ba2": "16 Si (4 at 3.26, 4 at 3.30 and 8 at 3.42 Å) and 2 Co at 3.45 Å", "Co": "6 Si (4 at 2.29 and 2 at 2.30 Å) and 3 Ba (1 at 3.45 and 2 at 3.58 Å)", "Si1 and Si2": "5 Si at 2.44 to 2.60 Å and 4 Ba at 3.26 to 3.30 Å", "Si3": "2 Co at 2.30 Å, 3 Si (2 at 2.46 and 1 at 2.61 Å) and 2 Ba at 3.31 Å [4 more Si at 3.10 Å]", "Si4": "2 Co at 2.29 Å (140° apart), 2 Si at 2.59 and 2.60 Å and 3 Ba (1 at 3.41 and 2 at 3.42 Å) [6 more Si at 2.99 to 3.10 Å]"}, "shortest_distances_of_other_pairs_Å": {"Co–Co": 3.78}, "lowest_mixture_of_other_formulas": [{"formula": "CoSi2", "space_group": "Fm-3m", "share_of_atoms": 0.522, "formation_energy_eV_per_atom": -0.401, "structure_is_from": "the Materials Project"}, {"formula": "BaSi2", "space_group": "Pnma", "share_of_atoms": 0.391, "formation_energy_eV_per_atom": -0.456, "structure_is_from": "the Materials Project"}, {"formula": "Si", "share_of_atoms": 0.087}], "energy_above_that_mixture_meV_per_atom": 215}, "structure": {"cell": {"a": 6.087, "c": 21.351}, "sites": [["Ba", "2a", 0, 0, 0], ["Ba", "4d", 0, 0.5, 0.25], ["Co", "8g", 0, 0.5, 0.0886], ["Si", "4e", 0, 0, 0.1951], ["Si", "4e", 0, 0, 0.3093], ["Si", "8j", 0.2146, 0.5, 0], ["Si", "16m", 0.2454, 0.2454, 0.1253]], "relaxed_in": "r²SCAN", "before_relaxation": {"source": "a guess, made by putting other elements into a known structure and scaling its cell", "space_group": "I4/mmm", "cell": {"a": 6.174, "c": 20.728}, "sites": [["Ba", "2a", 0, 0, 0], ["Ba", "4d", 0, 0.5, 0.25], ["Co", "8g", 0, 0.5, 0.0888], ["Si", "4e", 0, 0, 0.197], ["Si", "4e", 0, 0, 0.3106], ["Si", "8j", 0.2285, 0.5, 0], ["Si", "16m", 0.2435, 0.2435, 0.1289]]}}, "notes_on_the_results": {"notes": ["No lower state came from starting with parallel or opposed spins."]}, "run_times": {"relaxation_and_ground_state": ["The learned potential PET-OMat, first guess at the structure, which DFT may not use (23 atoms): 7 s on 4 vCPUs (Intel Xeon).", "r²SCAN single point, 3 runs (23 atoms): from 18 s (100 k-points, light settings) to 32 s (32 k-points, spin-polarised) on 4 vCPUs (Intel Xeon), summing to 72 s.", "r²SCAN single point, 9 runs: from 8 s (23 atoms, 100 k-points, spin-polarised, light settings) to 42 s (46 atoms, 64 k-points, spin-polarised, light settings) on 16 vCPUs, summing to 2.5 min.", "r²SCAN relaxation, 2 runs (23 atoms): 15 s (100 k-points, 7 steps) and 26 s (243 k-points, 6 steps) on 16 vCPUs (Intel Xeon).", "r²SCAN single point with band energies (23 atoms, 147 k-points, bands at 60 k-points): 18 s on 16 vCPUs (Intel Xeon).", "Together these used 62 vCPU-minutes."]}}